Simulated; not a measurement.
{"material": "amorphous SiO₂/largely crystalline HfO₂ with an oxide layer of 75% Li and 25% Pb", "family": "dipole layers between amorphous silica and largely crystalline hafnia", "design": {"dopant": "Li", "codopant": "Pb", "share": 25}, "added_cations_1e14_per_cm2": {"Li": 5.44, "Pb": 1.81}, "method": "Learned potentials made this structure. NEP89 quenched the two films, and PET-MAD relaxed them, and then, with every mass set to 25 u, melted the middle of the stack at 5000 K, held it at 3200 K for 4.5 ps, cooled it to 1400 K in 9 ps and then to 100 K, and relaxed it. r²SCAN at 500 eV (PAW, Γ point, dipole correction) then relaxed it for up to 12 steps, towards 0.12 eV/Å. Atoms tagged 0 stayed where the potentials put them, and those tagged 2 moved as one body. The undoped stacks' and crystalline oxides' values were calculated beforehand in the DFT code, with the same PAW files. A threshold shift is the vacuum step of a blank, which is the same stack with a layer of HfO₂, less this stack's.", "check_against_measurements": "This method missed its check: for six elements, differences between mean shifts were 0.32 V off, where 0.25 was allowed and predicting no change gives 0.44. That supports a large change's direction, and not its size. The other quantities are unchecked. No measured shift was compared for Li. No measured shift was compared for Pb.", "limits": "There is no silicon channel, gate metal or fixed charge, and the layer was put at the interface by hand. The potentials have no explicit long-range electrostatics. PET-MAD's energies favour large dipoles more than r²SCAN's do, so it probably exaggerates differences between layers. The slab's free faces can set its gap. The melt's height is fixed by an assumed volume for each oxide, which the added thickness mostly repeats.", "note": "This is one small glass. Its step scatters from glass to glass by 0.6 to 1.2 V, depending on the layer, so only the mean of many is a prediction. A state's shares are as the DFT code divides it among the atoms, and another division would give other shares.", "zero_of_the_shifts": "The blank only adds HfO₂ to HfO₂, which should shift nothing, yet its vacuum step lies 0.26 ± 0.05 V from that of the stack with no layer, for an unknown cause. So the zero of these shifts is unsure by about that much, and those from the blank were mostly more negative than the measured ones.", "threshold_shift_of_all_cells_V": {"mean": -0.996, "standard_error": 0.079, "cells": 126, "mean_from_the_stack_with_no_layer": -0.726}, "r2SCAN": {"vacuum_step_hafnia_less_silica_eV": -0.667, "slab_gap_eV": 3.928, "highest_filled_state_shares": {"O": 0.73, "Si": 0.03, "Hf": 0.0, "Li": 0.02, "Pb": 0.21}, "lowest_empty_state_shares": {"O": 0.45, "Si": 0.0, "Hf": 0.54, "Li": 0.0, "Pb": 0.0}, "threshold_shift_V": -0.921, "largest_force_left_eV_per_angstrom": 1.506, "dopants": {"Li": {"effective_coordination_number": 2.6, "oxygen_bond_angstrom": 1.946, "share_of_its_oxygens_on_Si": 0.69, "share_of_its_oxygens_on_Hf": 0.38}, "Pb": {"effective_coordination_number": 3.22, "oxygen_bond_angstrom": 2.3, "share_of_its_oxygens_on_Si": 1.0, "share_of_its_oxygens_on_Hf": 0.29}}, "Si_O_Si_bridges": 40, "oxygens_on_one_Si": 17, "O_O_bonds": 0}, "structure_from_the_learned_potentials": {"cell_angstrom": [10.5, 10.5, 28.0], "elements": "O Si O O Si O O O O O O O Si Si O O Si Si O O Si O O O O O O Si Si O Si Si O Si Si Si O Si O O O Si Si O O O O O Si Si O O Si Si O O O O O O Si O O O O Si O O O O Si O O O O Hf O O Hf O O O O O O O Hf O O O O O O Hf O O O O Hf O O O Hf Hf O O Hf Hf O O O O O O O O Hf O Hf O Hf Hf O Hf O Hf O Hf O Hf Hf O Hf O O Hf O Hf Hf O O Hf O Hf Li Pb Li O Li O O O Li Pb Li Li O", "tags": "1110101000100111000001001001111110110001010111110001001000010100101100101222221122111122212121221122121111222111111212221222212121112121222112111111111111111", "positions_angstrom": [[2.203, 6.437, 9.329], [9.516, 8.69, 11.403], [0.008, 2.143, 10.919], [10.174, 3.996, 5.224], [2.228, 2.034, 15.367], [6.128, 1.006, 5.701], [5.627, 1.595, 10.104], [4.032, 7.667, 8.325], [0.287, 7.834, 7.539], [8.171, 8.088, 7.889], [3.116, 0.914, 14.681], [9.475, 1.37, 5.615], [5.433, 10.312, 6.596], [3.037, 4.994, 9.379], [9.841, 8.386, 9.836], [9.628, 10.312, 11.476], [9.619, 8.668, 8.289], [2.504, 10.096, 6.857], [2.319, 4.42, 5.602], [2.261, 8.677, 6.055], [0.765, 8.012, 5.995], [6.801, 7.191, 9.839], [1.303, 0.606, 6.484], [10.314, 9.224, 5.384], [6.681, 9.568, 14.685], [5.412, 8.695, 6.278], [7.575, 3.194, 5.525], [1.008, 4.532, 13.958], [4.756, 10.225, 12.261], [4.371, 5.222, 10.285], [6.535, 7.857, 11.273], [9.026, 1.298, 10.989], [10.152, 4.417, 9.875], [4.936, 7.294, 7.021], [4.947, 5.28, 11.834], [0.673, 3.63, 10.857], [6.409, 2.52, 7.828], [6.594, 1.3, 8.889], [6.242, 6.45, 7.468], [2.138, 3.791, 10.121], [8.523, 5.543, 8.447], [6.867, 8.073, 15.24], [10.264, 0.127, 6.268], [8.164, 1.195, 9.555], [0.815, 4.442, 12.285], [10.484, 7.767, 12.277], [5.987, 6.578, 12.095], [5.569, 0.837, 13.161], [9.132, 2.937, 5.932], [0.816, 5.0, 5.856], [6.099, 10.469, 8.078], [2.508, 8.457, 10.746], [6.217, 2.586, 6.202], [9.75, 4.507, 8.321], [10.032, 4.56, 14.575], [9.269, 3.171, 7.536], [0.504, 5.069, 7.454], [4.152, 6.164, 6.144], [0.719, 6.55, 5.291], [3.521, 0.428, 11.506], [3.755, 4.588, 6.375], [3.711, 5.757, 12.781], [2.544, 9.824, 8.449], [3.454, 4.271, 7.938], [7.993, 8.285, 11.847], [7.463, 6.754, 8.46], [5.635, 3.946, 12.316], [8.096, 1.819, 12.15], [3.888, 0.28, 6.455], [4.923, 3.544, 5.876], [2.764, 8.165, 9.213], [9.679, 10.195, 7.731], [9.265, 2.218, 17.072], [2.687, 2.364, 20.757], [10.462, 2.356, 20.951], [4.092, 7.605, 21.247], [2.72, 0.607, 22.708], [7.971, 0.608, 22.708], [8.115, 2.396, 18.643], [1.185, 0.817, 18.696], [10.455, 5.852, 20.956], [7.965, 4.106, 22.722], [6.323, 2.618, 18.138], [1.161, 7.05, 18.551], [8.093, 7.228, 14.725], [6.162, 5.402, 17.566], [9.338, 4.103, 21.247], [2.716, 4.104, 22.717], [0.281, 0.601, 22.766], [1.315, 4.067, 18.538], [2.679, 5.85, 20.759], [9.205, 5.993, 17.119], [7.929, 5.85, 20.761], [5.14, 7.345, 17.51], [7.938, 2.366, 20.761], [10.462, 9.35, 20.948], [3.742, 0.675, 19.089], [3.767, 7.657, 19.061], [1.429, 2.355, 22.339], [7.968, 7.603, 22.712], [4.091, 9.311, 13.485], [5.527, 7.61, 22.777], [3.825, 5.962, 14.737], [4.897, 0.071, 15.108], [3.02, 2.609, 16.744], [3.924, 3.975, 18.958], [4.092, 4.107, 21.246], [6.68, 2.358, 22.344], [5.208, 9.355, 20.955], [1.935, 3.245, 14.347], [1.258, 9.247, 17.147], [9.192, 9.34, 17.083], [5.378, 7.266, 15.31], [3.544, 6.053, 16.94], [4.261, 9.289, 16.987], [0.277, 7.604, 22.772], [2.506, 5.637, 18.65], [5.531, 0.607, 22.769], [9.343, 7.601, 21.244], [5.524, 4.106, 22.775], [7.804, 9.119, 18.616], [4.097, 0.608, 21.243], [2.716, 7.603, 22.714], [6.675, 5.856, 22.347], [5.213, 2.359, 20.954], [2.412, 2.412, 18.727], [5.205, 5.858, 20.96], [10.378, 0.51, 17.251], [2.686, 9.354, 20.758], [7.822, 5.892, 18.574], [5.003, 3.485, 16.959], [4.765, 4.33, 15.143], [1.428, 9.351, 22.339], [6.518, 7.57, 19.102], [7.938, 9.354, 20.759], [2.82, 9.492, 18.455], [0.274, 4.102, 22.773], [9.348, 0.603, 21.241], [6.678, 9.355, 22.341], [5.451, 1.824, 15.819], [8.78, 0.472, 19.049], [1.424, 5.85, 22.343], [9.123, 7.681, 19.05], [10.337, 7.633, 17.307], [7.442, 0.491, 13.316], [1.922, 9.852, 12.601], [1.518, 6.934, 11.371], [0.859, 1.326, 15.782], [9.717, 4.135, 16.384], [8.798, 4.195, 19.142], [6.921, 8.312, 16.892], [5.643, 9.199, 11.322], [3.838, 1.52, 10.105], [8.723, 5.863, 13.125], [6.362, 2.379, 11.623], [5.256, 2.908, 13.844], [1.805, 5.821, 14.572]]}, "structure_after_r2SCAN": {"cell_angstrom": [10.5, 10.5, 28.0], "elements": "O Si O O Si O O O O O O O Si Si O O Si Si O O Si O O O O O O Si Si O Si Si O Si Si Si O Si O O O Si Si O O O O O Si Si O O Si Si O O O O O O Si O O O O Si O O O O Si O O O O Hf O O Hf O O O O O O O Hf O O O O O O Hf O O O O Hf O O O Hf Hf O O Hf Hf O O O O O O O O Hf O Hf O Hf Hf O Hf O Hf O Hf O Hf Hf O Hf O O Hf O Hf Hf O O Hf O Hf Li Pb Li O Li O O O Li Pb Li Li O", "tags": "1110101000100111000001001001111110110001010111110001001000010100101100101222221122111122212121221122121111222111111212221222212121112121222112111111111111111", "positions_angstrom": [[2.17, 6.46, 9.234], [9.34, 8.833, 11.465], [0.072, 1.958, 10.568], [10.174, 3.996, 5.224], [1.686, 1.351, 15.278], [6.128, 1.006, 5.701], [5.667, 1.558, 10.159], [4.032, 7.667, 8.325], [0.287, 7.834, 7.539], [8.171, 8.088, 7.889], [2.74, 0.532, 14.391], [9.475, 1.37, 5.615], [5.433, 10.312, 6.596], [2.967, 5.027, 9.347], [9.748, 8.588, 9.883], [9.13, 10.484, 11.584], [9.619, 8.668, 8.289], [2.504, 10.096, 6.857], [2.319, 4.42, 5.602], [2.261, 8.677, 6.055], [0.765, 8.012, 5.995], [6.862, 7.027, 9.906], [1.303, 0.606, 6.484], [10.314, 9.224, 5.384], [5.906, 9.144, 14.672], [5.412, 8.695, 6.278], [7.575, 3.194, 5.525], [0.34, 3.948, 13.92], [4.882, 10.78, 11.385], [4.307, 5.181, 10.272], [6.398, 8.063, 11.108], [9.002, 1.45, 10.802], [10.086, 4.35, 9.873], [4.936, 7.294, 7.021], [4.755, 5.543, 11.824], [0.62, 3.488, 10.757], [6.409, 2.52, 7.828], [6.594, 1.3, 8.889], [6.242, 6.45, 7.468], [2.069, 3.837, 10.076], [8.523, 5.543, 8.447], [6.025, 7.641, 15.214], [10.264, 0.127, 6.268], [8.145, 1.23, 9.414], [0.553, 3.978, 12.274], [10.479, 8.148, 12.328], [5.314, 7.142, 11.969], [5.691, 1.139, 12.605], [9.132, 2.937, 5.932], [0.816, 5.0, 5.856], [6.099, 10.469, 8.078], [2.457, 8.462, 10.665], [6.217, 2.586, 6.202], [9.75, 4.507, 8.321], [9.291, 4.012, 14.336], [9.269, 3.171, 7.536], [0.504, 5.069, 7.454], [4.152, 6.164, 6.144], [0.719, 6.55, 5.291], [3.486, 0.856, 10.779], [3.755, 4.588, 6.375], [3.373, 5.487, 12.713], [2.544, 9.824, 8.449], [3.454, 4.271, 7.938], [7.835, 8.246, 11.88], [7.463, 6.754, 8.46], [5.942, 4.504, 12.32], [8.2, 2.361, 11.817], [3.888, 0.28, 6.455], [4.923, 3.544, 5.876], [2.74, 8.166, 9.155], [9.679, 10.195, 7.731], [8.476, 1.301, 16.846], [1.898, 1.441, 20.636], [9.672, 1.433, 20.83], [3.302, 6.682, 21.126], [1.93, -0.316, 22.587], [7.181, -0.315, 22.587], [7.346, 1.517, 18.466], [0.432, -0.033, 18.583], [9.666, 4.929, 20.835], [7.176, 3.184, 22.602], [5.554, 1.739, 17.948], [0.53, 6.227, 18.346], [7.276, 6.789, 14.729], [5.594, 4.551, 17.361], [8.548, 3.18, 21.126], [1.926, 3.181, 22.596], [-0.509, -0.322, 22.646], [0.657, 3.122, 18.342], [1.889, 4.927, 20.639], [8.531, 5.117, 16.958], [7.139, 4.927, 20.64], [4.383, 6.562, 17.49], [7.148, 1.443, 20.64], [9.672, 8.428, 20.827], [2.966, -0.3, 19.002], [3.044, 6.634, 19.074], [0.639, 1.432, 22.218], [7.178, 6.68, 22.591], [4.088, 9.801, 12.522], [4.737, 6.687, 22.656], [3.138, 5.413, 14.672], [4.718, 0.153, 14.264], [2.538, 1.849, 16.621], [3.208, 3.127, 18.934], [3.302, 3.184, 21.126], [5.89, 1.435, 22.223], [4.418, 8.432, 20.834], [1.08, 2.596, 14.452], [0.42, 8.389, 17.028], [8.425, 8.499, 16.947], [4.607, 6.746, 15.234], [2.977, 5.099, 16.874], [3.229, 8.192, 17.118], [-0.513, 6.681, 22.651], [1.798, 4.72, 18.543], [4.742, -0.316, 22.648], [8.554, 6.678, 21.123], [4.734, 3.184, 22.655], [7.082, 8.301, 18.475], [3.307, -0.315, 21.122], [1.926, 6.68, 22.593], [5.886, 4.933, 22.226], [4.423, 1.436, 20.833], [1.806, 1.484, 18.563], [4.415, 4.935, 20.84], [9.697, -0.334, 17.084], [1.896, 8.431, 20.638], [7.182, 5.023, 18.437], [4.432, 2.902, 16.722], [4.062, 3.783, 14.863], [0.638, 8.428, 22.218], [5.865, 6.687, 18.928], [7.148, 8.431, 20.639], [1.882, 8.504, 18.471], [-0.516, 3.179, 22.652], [8.558, -0.32, 21.121], [5.888, 8.432, 22.22], [5.282, 1.692, 15.368], [8.054, -0.381, 18.933], [0.634, 4.928, 22.222], [8.429, 6.814, 18.909], [9.596, 6.787, 17.179], [7.66, 0.939, 12.923], [1.924, 10.235, 11.945], [1.344, 7.156, 11.462], [0.458, 0.459, 15.782], [8.916, 3.321, 16.106], [8.076, 3.278, 19.0], [6.01, 7.845, 16.86], [5.836, 9.538, 10.737], [3.875, 2.204, 9.74], [7.962, 5.536, 13.069], [6.513, 2.99, 11.237], [5.289, 3.056, 13.642], [1.146, 5.215, 14.546]]}, "run_times": ["melt and quench of 2 cells with the learned potential PET-MAD, 64 runs (157 atoms): 3,296 to 5,521 s each on 4 vCPUs (AMD EPYC, Intel Xeon).", "r²SCAN relaxation, 126 runs (157 atoms): 100 to 691 s each on 16 vCPUs (AMD EPYC, Intel Xeon).", "HSE06 single point, 4 runs (157 atoms): 333 to 671 s each on 16 vCPUs (AMD EPYC, Intel Xeon)."]}